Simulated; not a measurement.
{"formula": "LuCmV2O8", "space_group": "I-4m2", "property": "refractive index and optical absorption", "method": {"name": "r²SCAN by independent particles, moved to HSE06's gap, without excitons, local fields, phonons or spin–orbit coupling", "program": "dft", "known_error": "We have no test on magnets, and in our tests on 54 other crystals with direct gaps over 1.2 eV, it missed the refractive index measured below the gap by 3% on average."}, "notes": ["In a magnet one shift for all transitions is crude, and those within an ion's own shell, which colour many such crystals, are missing. If p, d or f levels of Cm form a band edge, spin–orbit coupling mixes them, which can brighten a weak or forbidden transition, though not one that parity forbids. r²SCAN misplaces the f levels of Cm, so the transitions from or to them are unreliable.", "Spin–orbit coupling, which is left out, narrows the band gap by an estimated 0.77 eV, and may move the onsets by as much.", "r²SCAN puts lutetium's filled 4f level too high, so it may form the valence top here or mix into it, where a real crystal's doesn't.", "The onsets share the error of HSE06's gap. We have no test on such magnets, and in our tests on four magnetic dioxides of actinides HSE06 missed the measured gap by 0.3 eV on average.", "The remaining notes are on the crystal's structure and ground state.", "Nearly all the compounds of Cm from which the hull is built are copies of like elements' compounds, so a missing competing phase is likelier than usual.", "The gap in r²SCAN is typically 20 to 30% too narrow, by our tests.", "With spin–orbit coupling a gap in r²SCAN is usually too narrow, so it needn't be nearer the real one than the gap without.", "r²SCAN can choose the wrong magnetic order, or give one to a crystal that really has none."], "caution": "The crystal's structure or ground state is in some doubt; see the notes after the results.", "structure": {"cell": {"a": 7.163, "c": 6.307}, "sites": [["Lu", "2a", 0, 0, 0], ["Cm", "2c", 0, 0.5, 0.25], ["V", "2b", 0, 0, 0.5], ["V", "2d", 0, 0.5, 0.75], ["O", "8i", 0.1798, 0, 0.6773], ["O", "8i", 0.312, 0, 0.0822]], "relaxed_in": "r²SCAN", "starting_structure": "a guess, made by putting other elements into another crystal's structure, with its cell estimated from like compounds, by learned potentials and a fit to DFT's volumes"}, "values": {"refractive_index_at_long_wavelengths": 2.06, "electronic_permittivity": 4.26, "refractive_index_at_589_nm": 2.12, "refractive_index_at_589_nm_by_polarisation": {"across c": 2.06, "along c": 2.22}, "birefringence_at_long_wavelengths": 0.146, "birefringence_at_589_nm": 0.156, "abbe_number": 29, "onset_of_direct_absorption_at_1_per_μm_eV": 4.27, "onset_above_band_gap_eV": 0.3, "onset_of_direct_absorption_at_10_per_μm_eV": 4.74, "direct_absorption_at_589_nm_per_μm": 0, "efficiency_of_an_ideal_solar_cell_0.5_μm_thick_by_direct_absorption_percent": 0.0}, "ground_state": {"method": "r²SCAN", "program": "dft", "energy_above_hull_meV_per_atom": 12, "magnetic_order": "ferromagnetic", "kind_of_order_is_decided_in_this_method": false}, "notes_on_the_results": {"notes": ["Every transition is moved up by 1.55 eV, which makes the least direct gap 3.98 eV, as in HSE06. That is also its band gap.", "The transition across r²SCAN's least direct gap, at Γ, is weak: its Kane energy 2|p|²/m is 0.20 eV, as a mean over polarisations (0.30 across c and 0.00 along c). That is summed over the 2 transitions within about 0.03 eV of the lowest. The first transition at that point whose mean Kane energy is 1 eV or more lies 1.25 eV higher.", "The polarisations' onsets lie close together: their spread, from where one reaches 1 per μm to where all do, is 0.01 eV.", "Up to 11 eV, the mean ε₂, smoothed by 0.1 eV, has peaks of 2.0 at 5.0 eV, 5.3 at 6.0 eV and 5.8 at 8.7 eV.", "The remaining notes are on the crystal's structure and ground state.", "The magnetic order is undecided, since the lowest states are too close to rank with confidence.", "The gap depends on the order: in r²SCAN and on the same k-points, another state, with opposed spins and no net moment, has a gap that is 0.11 eV wider."]}, "run_times": {"this_property": ["HSE06 single point with band energies (12 atoms, 45 k-points, bands at 4 k-points, spin-polarised): 5.4 min on 16 vCPUs (AMD EPYC).", "r²SCAN single point with independent-particle optics, 2 runs (12 atoms, 256 k-points, spin-polarised): 3.0 min (1 k-point for the optics, 45 empty bands) and 14 min (63 empty bands, k·p interpolation between the k-points) on 4 vCPUs (Intel Xeon).", "Together these used 2.6 vCPU-hours."]}}